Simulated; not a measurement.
{"series": "Loss of SiMe3 from MH3(SiMe3) as a radical, in the gas", "what_changes": "the central atom, M", "about": "These values are gathered from the members' own records, and the series may have further members that aren't given here. A pair of members is compared in the methods that have both. The methods disagree on it if two put it in opposite orders, each by more than any stated margin, and it's otherwise too close to tell if one is within that margin. Signs are counted likewise. A percentage is null where the mean size is within the margin. Agreement between methods doesn't show that they're right.", "quantities": [{"quantity": "the reaction's enthalpy at 298 K, in kJ/mol", "methods_and_checks": ["Single points, in Gaussian bases, on PBE0-D3(BJ) structures, with shared vibrational and spin–orbit terms. CCSD(T) is in a triple-zeta basis, with MP2's correction to quadruple zeta. A member may never have been made. The check that follows covers only the members that are marked as within it. On 36 measured main-group bond enthalpies (nearly all to H, halogens or alkyls, and none of them to Ga or In), ωB97M-V is off by a mean of 10 kJ/mol (3.1%), and passes the marks that were set beforehand."], "members": [{"member": "SiH3(SiMe3)", "note": "It's within the check.", "ωB97M-V": 333.3, "PBE0-D3(BJ)": 317.0, "r²SCAN-D4": 303.3, "ωB97M(2)": 329.4, "CCSD(T)": 325.8}, {"member": "GeH3(SiMe3)", "note": "It's within the check.", "ωB97M-V": 316.5, "PBE0-D3(BJ)": 306.7, "r²SCAN-D4": 295.9, "ωB97M(2)": 319.7, "CCSD(T)": 318.0}, {"member": "SnH3(SiMe3)", "note": "It's within the check.", "ωB97M-V": 289.5, "PBE0-D3(BJ)": 278.8, "r²SCAN-D4": 265.5, "ωB97M(2)": 290.9, "CCSD(T)": 288.3}], "agreement": {"margin": 4.0, "all methods": {"on_each_member's_sign": {"agree": 3, "disagree": 0}, "on_each_pair's_order": {"agree": 3, "disagree": 0}}, "PBE0-D3(BJ) against ωB97M-V": {"on_each_member's_sign": {"agree": 3, "disagree": 0}, "on_each_pair's_order": {"agree": 3, "disagree": 0}, "mean_difference": -12.3, "mean_absolute_difference_as_percent_of_the_mean_size": 3.9, "mean_absolute_difference_in_changes_between_members_as_percent_of_their_mean_size": 14.8}, "r²SCAN-D4 against ωB97M-V": {"on_each_member's_sign": {"agree": 3, "disagree": 0}, "on_each_pair's_order": {"agree": 3, "disagree": 0}, "mean_difference": -24.9, "mean_absolute_difference_as_percent_of_the_mean_size": 7.9, "mean_absolute_difference_in_changes_between_members_as_percent_of_their_mean_size": 21.5}, "ωB97M(2) against ωB97M-V": {"on_each_member's_sign": {"agree": 3, "disagree": 0}, "on_each_pair's_order": {"agree": 3, "disagree": 0}, "mean_difference": 0.233, "mean_absolute_difference_as_percent_of_the_mean_size": 0.9, "mean_absolute_difference_in_changes_between_members_as_percent_of_their_mean_size": 16.2}, "CCSD(T) against ωB97M-V": {"on_each_member's_sign": {"agree": 3, "disagree": 0}, "on_each_pair's_order": {"agree": 3, "disagree": 0}, "mean_difference": -2.4, "mean_absolute_difference_as_percent_of_the_mean_size": 1.1, "mean_absolute_difference_in_changes_between_members_as_percent_of_their_mean_size": 20.5}}}, {"quantity": "the length of the bond that breaks, in Å", "methods_and_checks": ["Relaxed in PBE0-D3(BJ), in the DFT code. On 33 measured gas-phase bond lengths, PBE0-D3(BJ) is off by a mean of 0.009 Å (0.5%), and passes the marks that were set beforehand."], "members": [{"member": "SiH3(SiMe3)", "PBE0-D3(BJ)": 2.347}, {"member": "GeH3(SiMe3)", "PBE0-D3(BJ)": 2.378}, {"member": "SnH3(SiMe3)", "PBE0-D3(BJ)": 2.573}]}]}